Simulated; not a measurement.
{"formula": "BaSrAg2Te2F2", "space_group": "P4mm", "property": "point defect", "of": {"defect": "Tm on Ag's site"}, "method": {"name": "r²SCAN supercell at one k-point, searched from several starting structures in PBEsol, relaxed in VASP, given its energies by single points in our DFT code, corrected for its size, and set against HSE06's band edges, with the 4f electrons of Tm held in the core, as many as Tm³⁺ has", "program": "VASP 6.6.1 for the supercells' structures, with our DFT code for their energies, our DFT code for the band edges and the permittivity, and pydefect 0.10.1 for the correction", "known_error": "This sort of defect wasn't checked systematically, but donors' levels deeper than 0.1 eV were 0.4 eV from measured ones on average, and anion vacancies' 0.6 eV; any level at which the 4f shell of Tm gains or loses an electron is missing, and so is any charge that needs one; formation energies were 0.5 eV off for Schottky and Frenkel pairs, nearly all in halides, and a like calculation of neutral oxygen vacancies was 0.8 eV off. All those tests but the oxygen vacancies' had VASP's energies for the supercells, and not our DFT code's. The cells weren't relaxed again in our DFT code, which would usually change the energies only slightly."}, "notes": ["Charges from +2 to −4 were calculated, in a supercell of 48 atoms whose images lie 9.9 Å apart. There, at one mean-value k-point, away from Γ, VASP relaxed 30 defect structures with PBEsol, and then, with r²SCAN, the best at each charge that the defect held. A relaxation stops, often at its first step in the second functional, once it is predicted to gain under 4 meV more in the first or 8 meV in the second, and that gain is counted. One that runs out of steps may have up to 50 meV left. The size correction (after Kumagai and Oba) uses a static permittivity of 13.2 to 13.9 by axis.", "F₂ is taken as no richer than at 1000 K and 1 bar, and all else is at 0 K.", "The remaining notes are on the crystal's structure and ground state.", "r²SCAN puts Cu's and Ag's filled d levels too high, so such a compound's gap is typically 0.6 to 1.1 eV too narrow, and can close.", "With spin–orbit coupling a gap in r²SCAN is usually too narrow, so it needn't be nearer the real one than the gap without."], "caution": "Some of these results are doubtful; see the notes after them.", "values": {"host_band_gap_eV": 2.29, "stable_charges": null, "transition_levels": [{"charges": "+2/+1", "above_valence_band_eV": null, "below_conduction_band_eV": null}, {"charges": "+1/0", "above_valence_band_eV": null, "below_conduction_band_eV": null}, {"charges": "0/-2", "above_valence_band_eV": 2.13, "below_conduction_band_eV": 0.15}], "formation_energy_with_fermi_level_at_valence_band_top_eV": {"+2": 1.43, "+1": null, "0": 4.75, "-1": 6.92, "-2": 9.02, "-3": 11.8, "-4": 14.49}, "formation_energy_with_fermi_level_in_mid_gap_eV": null, "growth_for_these_energies": {"favours_the_defect": "most", "chemical_potentials_from_elements_at_0_K_eV": {"Tm": -4.81, "Ag": 0.0}, "in_equilibrium_with": ["the phases into which the crystal would decompose, in its place", "elemental Ag", "solid BaAgTeF from the Materials Project", "solid SrAgTeF from the Materials Project", "solid SrTe from the Materials Project", "solid BaAg₂Te₂ from the Materials Project", "solid Sr₄Tm₃F₁₇ (structure by analogy)"]}, "unpaired_electrons_outside_4f_shells": {"+2": 0, "+1": 1, "0": 0, "-2": 0}}, "structure": {"cell": {"a": 4.439, "c": 9.715}, "sites": [["Ag", "2c", 0.5, 0, 0], ["Ba", "1a", 0, 0, 0.3634], ["Sr", "1b", 0.5, 0.5, 0.6436], ["Te", "1a", 0, 0, 0.8091], ["Te", "1b", 0.5, 0.5, 0.1925], ["F", "2c", 0.5, 0, 0.5159]], "relaxed_in": "r²SCAN", "starting_structure": "a calculated one from the Open Quantum Materials Database"}, "ground_state": {"method": "r²SCAN", "program": "our DFT code", "energy_above_hull_meV_per_atom": 7, "magnetic_order": "none"}, "notes_on_the_results": {"notes": ["Aligned by the mean electrostatic potential, HSE06's valence-band top lies 0.32 eV below r²SCAN's, and its conduction-band bottom 0.07 eV above r²SCAN's, whose gap is 1.90 eV with the supercell's settings. These values leave out spin–orbit coupling, which narrows the ground state's gap by 0.20 eV. Unless it is said below, a deep level stays put while those edges move, so its depth changes by that edge's shift.", "The formation energies and levels are from single points in our DFT code with r²SCAN, at the same k-point, on the structures that VASP relaxed: the perfect cell's and the defect's at charges of +2, +1, 0, −1, −2, −3 and −4, and also as the trapped electron distorts it. The elements' energies are our DFT code's too, as the chemical potentials are. The structures, the spins, the orbitals that decide which states count and the relaxation that follows a capture are VASP's. So are r²SCAN's own gap and band edges above. Our DFT code holds the 4f electrons of Tm in the core too, with an f projector that was set by agreement with VASP.", "The charges' crossing (+2/0) lies 1.66 eV above the valence-band top. The level (0/−2) takes more than one electron at once, but there the charge −1 lies 0.03 eV higher, so near that a negative U isn't shown.", "At a charge of +2, it has 4 Te at 2.86 Å and 4 Ag at 3.28 Å, where Ag had 4 Te at 2.90 Å and 4 Ag at 3.14 Å. At a charge of 0, it has 4 Te at 2.87 to 3.05 Å and 4 Ag at 3.02 to 3.46 Å, where Ag had 4 Te at 2.90 Å and 4 Ag at 3.14 Å (of which 1 Ag is now 3.55 Å away), and lies 0.4 Å off the site, and one Ag atom has moved 1.2 Å towards the defect's site. At a charge of −2, it has 5 Ag at 2.86 to 3.44 Å and 4 Te at 3.02 to 3.11 Å, where Ag had 4 Te at 2.90 Å and 4 Ag at 3.14 Å, and lies 0.3 Å off the site, and 2 Ag atoms have moved 1.3 to 1.4 Å off their sites. At a charge of +1 the defect has the localised electron. 34% of its orbital is on one Tm, with 23% on one Ag and 17% in all on two Te nearby. The Tm's 4 bonds to Te, of 2.86 Å, lengthen by between 0.04 and 0.09 Å. The Tm moves 0.28 Å relative to those neighbours.", "The competing phases have Tm only as trivalent, so a real phase with another valence could raise the defect's least cost. These energies put the crystal 7 meV per atom above its competing phases of other formulas, which is within the functional's error, so it is taken as level with them, which narrows the chemical potentials' range or fixes them.", "The following capture's numbers are only for information, and aren't settled, since the energy of one of its two charges isn't. At a charge of +1 the defect can capture a hole from the valence-band top, which frees 1.38 eV. The atoms then move, by 7.5 amu^½ Å in mass-weighted distance, and give 0.58 eV to phonons, so the emission peaks at 0.81 eV. Of that relaxation, 0.14 eV is the correction for the cell's size, mostly for the ions' polarisation beyond it. The motion and its forces are only those within the cell. By the forces that set off that motion, the phonons' mean energy is 12 meV, and so the Huang–Rhys factor is 47. That makes the band 0.20 eV wide at half its height in the cold, and 0.41 eV at 300 K. The two states' parabolas cross 0.28 eV up, which is the classical barrier to capture without light. Any error in HSE06's gap passes into these energies.", "The 4f electrons of Tm are held in the core, so any band edge, level or trapping that they would bring is left out. That near the conduction-band bottom, and at so high a charge, (0/−2) may not lie in the gap at all, given the error of the correction for the cell's size.", "At a charge of +1 the electron is loosely trapped. In our tests such ones came out up to 1.1 eV deeper than in HSE06, so that charge's energy and levels aren't settled. That charge may be the lowest in mid-gap, so the energy there isn't settled.", "These numbers aren't settled, and are only for information. The charges that came out stable are +2, +1, 0 and −2. With the Fermi level at the valence-band top, the formation energy came out at 2.81 eV at a charge of +1. A localised carrier's energy is from an orbital of the distorted cell without it, and moves with its band edge from r²SCAN to HSE06. Counted from the valence-band top, the runs put the level (+2/+1) at 1.38 eV and the level (+1/0) at 1.94 eV. In mid-gap the formation energy came out at 3.72 eV.", "The size correction reaches 2.1 eV, so the energy at a charge of −4 is less sure. Only the nearest neighbours are listed, so longer bonds may be left out."]}, "run_times": {"this_property": ["Our DFT code, r²SCAN single point (8 atoms, 75 k-points): 8 s on 4 vCPUs (AMD EPYC).", "Our DFT code, HSE06 single point with band energies (8 atoms, 75 k-points, bands at 1 k-point): 39 s on 16 vCPUs (AMD EPYC).", "Our DFT code, r²SCAN single point with band energies (8 atoms, 147 k-points, bands at 4 k-points): 11 s on 4 vCPUs (AMD EPYC).", "Our DFT code, r²SCAN DFPT Γ-point phonons, permittivity and Born charges with their ground state (8 atoms, 72 k-points, 200-point k-mesh for the density and further k-points of its own for the field's response): 34 s on 16 vCPUs (AMD EPYC).", "pydefect, finite-size charge corrections, 38 runs: 2 to 5 s each on 4 vCPUs, summing to 92 s.", "Our DFT code, r²SCAN single point, 8 runs (48 atoms, 1 k-point): from 21 s (charged cell) to 39 s (spin-polarised, charged cell) on 16 vCPUs (Intel Xeon), summing to 3.9 min.", "Our DFT code, r²SCAN single point (48 atoms, 1 k-point): 21 s on 4 vCPUs (Intel Xeon).", "Our DFT code, r²SCAN single point with band energies (8 atoms, 147 k-points, bands at 16 k-points): 17 s on 4 vCPUs (Intel Xeon).", "Its runs, timed or not, include those on the perfect crystal, and any on an element, but not those behind its hull of competing phases."]}}